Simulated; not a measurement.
{"formula": "NpBr4Cl2", "space_group": "P-1", "property": "magnetic ground state among collinear orders", "method": {"name": "r²SCAN+rVV10", "program": "dft", "known_error": "On compounds of Ce, Yb and the actinides in our tests, it told rightly whether a magnet has a net moment or is an antiferromagnet in 29 of 41, and gave moments to 30 of 43 that have no magnetic order."}, "notes": ["The moments are spins alone, and a site's is that within a sphere whose radius is about 0.4 of its atom's shortest bond.", "A label such as Br1 counts that element's sites, in the structure's order.", "The values with spin–orbit coupling rest on a further run, with no atom moved and the spins started along c. All the others leave it out. A small change in an actinide's spin doesn't show that the coupling matters little.", "A partly filled 5f shell has several states in r²SCAN, and a calculation can end in one that is up to 0.1 eV per atom above the lowest, with another gap and another ranking of the magnetic orders.", "The moments on neptunium are the spins alone, without the orbital moment, which opposes the spin and is usually as large or larger. The real moments on neptunium, and their order, may be quite different, or they may vanish.", "r²SCAN puts the filled 5f levels of neptunium too high and the empty ones too low, so the real gap may be much wider than r²SCAN's, as it was by 1.5 to 2 eV in our tests of three dioxides.", "With spin–orbit coupling a gap in r²SCAN+rVV10 is usually too narrow, so it needn't be nearer the real one than the gap without."], "caution": "Some of these results are doubtful; see the notes after them.", "values": {"magnetic_order": "antiferromagnetic", "kind_of_order_is_decided_in_this_method": true, "net_moment_μB_per_formula_unit": 0.0, "site_moments_μB": {"Np": [1.53, -1.53], "Br1": [0.1, -0.1], "Br2": [0.1, -0.1], "Cl": [0.08, -0.08]}, "with_spin_orbit": {"sizes_of_spin_moments_μB": {"Np": 1.35}}, "without_it_on_the_same_k_points": {"sizes_of_spin_moments_μB": {"Np": 1.53}}, "list_of_orders": [{"order": "the ground state's order (spins opposed in none of the Np–Np pairs at 6.37 Å, none at 6.61 Å and all at 7.03 Å)", "energy_meV_per_magnetic_atom": -2.2}, {"order": "spins opposed in all of the Np–Np pairs at 6.37 Å, all at 6.61 Å and none at 7.03 Å", "energy_meV_per_magnetic_atom": -2.1}, {"order": "spins opposed in none of the Np–Np pairs at 6.37 Å, all at 6.61 Å and all at 7.03 Å", "energy_meV_per_magnetic_atom": -1.8}, {"order": "spins opposed in all of the Np–Np pairs at 6.37 Å, none at 6.61 Å and none at 7.03 Å", "energy_meV_per_magnetic_atom": -1.5}, {"order": "parallel spins", "energy_meV_per_magnetic_atom": 0}]}, "structure": {"cell": {"a": 6.374, "b": 6.608, "c": 7.03, "alpha": 63.33, "beta": 63.97, "gamma": 61.56}, "sites": [["Np", "1a", 0, 0, 0], ["Br", "2i", 0.0997, 0.3964, 0.7521], ["Br", "2i", 0.4077, 0.7618, 0.7551], ["Cl", "2i", 0.228, 0.9174, 0.2464]], "relaxed_in": "r²SCAN+rVV10", "starting_structure": "a calculated one from the Alexandria database"}, "ground_state": {"method": "r²SCAN+rVV10", "program": "dft", "energy_above_hull_meV_per_atom": 71}, "notes_on_the_results": {"notes": ["By their coarse meshes of k-points, the list's energies can be several meV off.", "Spins are parallel out to 6.65 Å, and opposed in all of the Np–Np pairs at 7.03 Å and in all at 7.12 Å. The spins form alternating (001) layers, 6.0 Å apart. With its spins parallel, the net moment is 1.00 μB per formula unit, which counts the spin outside the spheres too.", "This is the lowest state found from 13 collinear starts. The list's distances and energies, per Np, are from rougher runs with fewer k-points, on the structure relaxed from parallel spins. With the full k-points, and relaxed only where that promised a gain, this state lies 2.2 meV per Np below parallel spins. Relaxing this order promised next to no gain, so its structure is the one to which the parallel start relaxed. The list leaves out further states, from −1.1 up."]}}